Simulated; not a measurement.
{"formula": "Sr3Y(BO3)3", "space_group": "R-3", "property": "band gap", "method": {"name": "HSE06, without phonons or spin–orbit coupling, but for the values that name the coupling", "program": "dft"}, "notes": ["HSE06's band edges were sought on its k-mesh, at points where the ground state's bands lie at or near their edges, and where its own levels pointed to a narrower gap. So a place that symmetry doesn't fix is usually taken from those bands, and is only rough.", "Coordinates of k are in the reciprocal axes of the conventional cell."], "structure": {"cell": {"a": 12.372, "c": 9.382}, "sites": [["Sr", "18f", 0.0418, 0.4647, 0.3132], ["Y", "3a", 0, 0, 0], ["Y", "3b", 0, 0, 0.5], ["B", "18f", 0.0561, 0.2013, 0.2378], ["O", "18f", 0.0068, 0.7408, 0.8072], ["O", "18f", 0.0465, 0.8797, 0.1443], ["O", "18f", 0.0584, 0.1763, 0.3816]], "relaxed_in": "r²SCAN", "starting_structure": "a calculated one from the Materials Project"}, "values": {"band_gap_eV": 6.44, "gap_type": "indirect", "valence_top_at": "near k = (0.63, −0.48, 0.22)", "conduction_bottom_at": "Γ", "least_direct_gap_eV": 6.47, "least_direct_gap_at": "Γ", "band_gap_with_spin_orbit_eV": 6.44}, "ground_state": {"method": "r²SCAN", "program": "dft", "energy_above_hull_meV_per_atom": 7, "band_gap_eV": 5.35, "magnetic_order": "none"}, "notes_on_the_results": {"notes": ["Spin–orbit coupling doesn't change the gap in r²SCAN on this structure, and so is taken not to change HSE06's."], "on_the_method": {"known_error": "In our tests on 19 crystals other than halides to which it gave over 6 eV, HSE06 missed the measured gap, mostly an edge of absorption, by 0.65 eV on average, and was usually too narrow."}}, "run_times": {"this_property": ["HSE06 single point with band energies (32 atoms, 3×3×3 k-mesh, bands at 1 k-point): 31 s on 16 vCPUs (AMD EPYC).", "r²SCAN+SOC single point with band energies (32 atoms, 3×3×3 k-mesh, with a search for the band edges over many further k-points): 19 s on 16 vCPUs (Intel Xeon).", "Together these used 13 vCPU-minutes.", "Of these, the runs added for a study of the band edges with spin–orbit coupling (methods run: r²SCAN+SOC) used 5.1 vCPU-minutes.", "A calculation may also rest on runs that weren't added for it."]}}